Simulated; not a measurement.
{"formula": "LuAlCO", "space_group": "P6_3mc", "property": "Bader charges", "method": {"name": "r²SCAN, with Bader's analysis of the density", "program": "our DFT code", "known_error": "In our tests on over 100 crystals, our DFT code's and VASP's mean charges of an element differed by 0.01 e in the median, and by about 0.3 e at most, in perchlorates, where our DFT code's match a calculation with all the electrons."}, "notes": ["A Bader charge is not an oxidation state: in a salt it's usually smaller, and in an alloy it also counts how the atoms share the space.", "Our own script averages the atoms' charges, and gives any maximum of the density on a bond between two like atoms of a non-metal or metalloid to those atoms.", "The remaining notes are on the crystal's structure and ground state.", "The gap in r²SCAN is typically 20 to 30% too narrow, by our tests."], "values": {"mean_charges_e": {"Lu": 2.0, "Al": 2.38, "C": -2.8, "O": -1.58}, "mean_basin_volumes_Å3": {"Lu": 11.9, "Al": 4.4, "C": 20.0, "O": 14.5}}, "structure": {"cell": {"a": 3.362, "c": 10.378}, "sites": [["Lu", "2b", "1/3", "2/3", 0], ["Al", "2a", 0, 0, 0.218], ["C", "2b", "1/3", "2/3", 0.6444], ["O", "2a", 0, 0, 0.3914]], "relaxed_in": "r²SCAN", "starting_structure": "a calculated one, made by putting other elements into a structure from the Materials Project or the Crystallography Open Database and relaxing it with the learned potential PET-OMat"}, "ground_state": {"method": "r²SCAN", "program": "our DFT code", "energy_above_hull_meV_per_atom": 0, "magnetic_order": "none"}, "run_times": {"this_property": ["Our DFT code, r²SCAN single point with Bader charges (8 atoms, 484 k-points): 15 s on 4 vCPUs (Intel Xeon)."]}}